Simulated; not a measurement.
{"formula": "Fe7W(PO4)12", "space_group": "P1", "property": "magnetic ground state among collinear orders", "method": {"name": "r²SCAN+U (U = 2.5 eV on Fe and 3 eV on W)", "program": "dft", "known_error": "On oxides and halides with a U in our tests, it told rightly whether a magnet has a net moment or is an antiferromagnet in 158 of 184, missed measured ordered moments by 0.3 μB on average, and gave an order to 10 of 11 that really have none. Its competing phases and elements may have used any of our builds. Put on one zero, their energies agreed within 0.13 meV per atom in nine of ten, but about one magnetic run in fifty ended in another state."}, "notes": ["The moments are spins alone, and a site's is that within a sphere whose radius is about 0.4 of its atom's shortest bond.", "A label such as Fe1 counts that element's sites, in the structure's order.", "The values with spin–orbit coupling rest on a further run, with no atom moved and the spins started along c. All the others leave it out."], "caution": "Some of these results are doubtful; see the notes after them.", "values": {"magnetic_order": "ferrimagnetic", "kind_of_order_is_decided_in_this_method": true, "net_moment_μB_per_formula_unit": 10.0, "magnetisation_T": 0.13, "site_moments_μB": {"Fe1": 4.03, "Fe2": 4.05, "Fe3": 4.01, "Fe4": 4.04, "Fe5": -3.84, "Fe6": -3.96, "Fe7": -3.74, "O1": 0.33, "O2": 0.26, "O3": 0.05, "O4": 0.08, "O5": 0.06, "O6": -0.06, "O7": 0.26, "O8": 0.17, "O9": 0.13, "O10": 0.19, "O11": 0.28, "O12": 0.34, "O13": 0.23, "O14": 0.2, "O15": 0.08, "O19": 0.22, "O20": 0.26, "O22": 0.12, "O23": 0.06, "O24": 0.13, "O25": 0.04, "O27": 0.17, "O28": 0.29, "O29": -0.05, "O32": 0.21, "O34": -0.12, "O35": 0.04, "O36": -0.08, "O37": 0.25, "O38": 0.08, "O39": -0.35, "O40": 0.13, "O41": 0.14, "O42": 0.06, "O43": 0.06, "O44": -0.43, "O45": 0.18, "O46": 0.07, "O48": -0.11}, "spin_polarisation_at_fermi_level_percent": -90, "whole_band_gap_of_the_insulating_spin_eV": 0.29, "with_spin_orbit": {"sizes_of_spin_moments_μB": {"Fe": {"from": 3.73, "to": 4.05}, "O": {"from": 0.0, "to": 0.43}}, "net_spin_moment_μB_per_formula_unit": 10.0}, "without_it_on_the_same_k_points": {"sizes_of_spin_moments_μB": {"Fe": {"from": 3.74, "to": 4.05}, "O": {"from": 0.0, "to": 0.43}}, "net_spin_moment_μB_per_formula_unit": 10.0}, "list_of_orders": [{"order": "the ground state's order (spins opposed in none of the Fe2–Fe3 pairs at 4.78 Å, none of the Fe1–Fe4 pairs at 4.80 Å, all of the Fe1–Fe7 pairs at 5.01 Å and all of the Fe3–Fe5 pairs at 5.01 Å)", "energy_meV_per_magnetic_atom": -78}, {"order": "spins opposed in all of the Fe2–Fe3 pairs at 4.78 Å, none of the Fe1–Fe4 pairs at 4.80 Å, all of the Fe1–Fe7 pairs at 5.01 Å and none of the Fe3–Fe5 pairs at 5.01 Å", "energy_meV_per_magnetic_atom": -54}, {"order": "spins opposed in all of the Fe2–Fe3 pairs at 4.78 Å, all of the Fe1–Fe4 pairs at 4.80 Å, none of the Fe1–Fe7 pairs at 5.01 Å and none of the Fe3–Fe5 pairs at 5.01 Å", "energy_meV_per_magnetic_atom": -53}, {"order": "parallel spins", "energy_meV_per_magnetic_atom": 0}]}, "structure": {"cell": {"a": 8.612, "b": 8.449, "c": 11.911, "alpha": 90.51, "beta": 90.25, "gamma": 89.7}, "sites": [["Fe", "1a", 0, 0, 0], ["Fe", "1a", -0.0021, 0.5025, 0.2664], ["Fe", "1a", 0.4451, 0.491, 0.506], ["Fe", "1a", 0.4475, -0.0021, 0.7608], ["Fe", "1a", 0.4974, 1.004, 0.2657], ["Fe", "1a", 0.9519, 0.993, 0.5057], ["Fe", "1a", 0.9415, 0.5012, 0.7739], ["W", "1a", 0.5024, 0.499, 1.0008], ["P", "1a", 0.0764, 0.147, 0.7368], ["P", "1a", 0.0737, 0.6321, 0.5397], ["P", "1a", 0.2219, 0.7173, 0.8844], ["P", "1a", 0.2228, 0.209, 0.3905], ["P", "1a", 0.3581, 0.6422, 0.2419], ["P", "1a", 0.3576, 0.1368, 0.0289], ["P", "1a", 0.5844, 0.8588, 0.5183], ["P", "1a", 0.5915, 0.3593, 0.7374], ["P", "1a", 0.7165, 0.2827, 0.3723], ["P", "1a", 0.727, 0.7834, 0.8805], ["P", "1a", 0.8549, 0.8584, 0.231], ["P", "1a", 0.8678, 0.3594, 0.0237], ["O", "1a", 0.0228, 0.0435, 0.8352], ["O", "1a", 0.0211, 0.5997, 0.4191], ["O", "1a", 0.088, 0.3208, 0.7708], ["O", "1a", 0.062, 0.8082, 0.5666], ["O", "1a", 0.1129, 0.6455, 0.797], ["O", "1a", 0.1491, 0.0657, 0.4444], ["O", "1a", 0.103, 0.3165, 0.3354], ["O", "1a", 0.1444, 0.8156, 0.9754], ["O", "1a", 0.1847, 0.1245, 0.0455], ["O", "1a", 0.1993, 0.5814, 0.21], ["O", "1a", 0.2456, 0.5877, 0.5543], ["O", "1a", 0.2394, 0.083, 0.7114], ["O", "1a", 0.3088, 0.3038, 0.4829], ["O", "1a", 0.3429, 0.8076, 0.8201], ["O", "1a", 0.3326, 0.1582, 0.2956], ["O", "1a", 0.3096, 0.5801, 0.9472], ["O", "1a", 0.3581, 0.8192, 0.2604], ["O", "1a", 0.4006, 0.3159, 0.0519], ["O", "1a", 0.4064, 0.0996, 0.9096], ["O", "1a", 0.4178, 0.5495, 0.3427], ["O", "1a", 0.4702, 0.5999, 0.1412], ["O", "1a", 0.5171, 0.4813, 0.6619], ["O", "1a", 0.459, 0.0359, 0.1056], ["O", "1a", 0.4818, 0.8874, 0.6196], ["O", "1a", 0.5235, 0.9651, 0.4242], ["O", "1a", 0.5331, 0.3985, 0.8599], ["O", "1a", 0.5436, 0.1927, 0.7061], ["O", "1a", 0.5764, 0.6824, 0.4829], ["O", "1a", 0.6119, 0.3376, 0.4674], ["O", "1a", 0.6047, 0.6803, 0.9452], ["O", "1a", 0.6375, 0.1913, 0.2765], ["O", "1a", 0.6459, 0.9194, 0.8226], ["O", "1a", 0.6968, 0.4159, 0.0496], ["O", "1a", 0.6787, 0.8751, 0.2273], ["O", "1a", 0.7694, 0.3613, 0.7429], ["O", "1a", 0.7547, 0.8917, 0.5448], ["O", "1a", 0.7912, 0.4244, 0.3164], ["O", "1a", 0.7973, 0.6804, 0.7871], ["O", "1a", 0.8334, 0.1742, 0.4322], ["O", "1a", 0.8383, 0.8417, 0.9693], ["O", "1a", 0.8587, 0.1876, -0.0136], ["O", "1a", 0.8973, 0.6891, 0.2028], ["O", "1a", 0.9306, 0.4721, 0.9347], ["O", "1a", 0.912, 0.9018, 0.3512], ["O", "1a", 0.9654, 0.3799, 0.1281], ["O", "1a", 0.968, 0.5307, 0.6138], ["O", "1a", 0.9679, 0.1235, 0.6376], ["O", "1a", 0.943, 0.9777, 0.1599]], "relaxed_in": "r²SCAN+U (U = 2.5 eV on Fe and 3 eV on W)", "starting_structure": "a calculated one from the Materials Project"}, "ground_state": {"method": "r²SCAN+U", "program": "dft", "energy_above_hull_meV_per_atom": 136}, "notes_on_the_results": {"notes": ["By their coarse meshes of k-points, the list's energies can be several meV off.", "The polarisation is averaged over about 0.1 eV, and is negative since it favours the minority spin.", "The crystal's relaxation moved far from the starting structure.", "Spins are parallel out to 4.84 Å, and opposed in all of the Fe1–Fe7 pairs at 5.01 Å and in all of the Fe3–Fe5 pairs at 5.01 Å.", "This is the lowest state found from 61 collinear starts. The list's distances and energies, per Fe, are from rougher runs with fewer k-points, on one structure close to the final one. With the two compared states relaxed and with the full k-points, this state lies 26 meV per Fe below parallel spins. The list leaves out further states, from −52 up.", "The electrons with a U may settle in several states, and this is the lowest that a search found in this cell.", "It is a half-metal, with its gap in the majority spin. The polarisation's average reaches an edge of that gap, so the polarisation isn't a half-metal's 100% in the other spin, and the crystal may only be near one.", "The crystal comes out as a metal with its U, which suits insulators: a U favours moments, and an order of charges or orbitals that would open a gap can be missed."]}}